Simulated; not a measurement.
{"formula": "ZrTa3Co2", "space_group": "Fmm2", "property": "orbital make-up of the electronic states", "method": {"name": "r²SCAN, with Löwdin's projections of the states", "program": "our DFT code", "known_error": "In our tests on 61 crystals, our DFT code and VASP agreed within 0.05 eV on a centre and 1 point on a share nine times in ten, but another choice of orbitals often changes a share by 10 to 60% of itself, and typically moves a centre by 0.1 eV, or by 0.3 for an early metal's d and 0.7 for a metal's p."}, "notes": ["Our DFT code projects the states on free atoms' orbitals, made orthogonal by Löwdin's method, and our own script averages over energy, so counts and shares are approximate.", "A shell's centre is the mean energy of the middle 80% of its filled states, over all its element's atoms, and its marks are the means around their 10% and 90% points. Its count includes its share of the bonds, so a formally empty shell has one too.", "Energies are from the Fermi level, and states are counted down to −12 eV, or −17 for Zr 4d and Ta 5d. A shell may have gaps between its marks, so its centre is a mean and needn't be a level. Weight in a distant band can pull a mark far out, and the centre too.", "Densities of states are of both spins, and are converged to about 5%, except beside narrow peaks and in dips. Those at the Fermi level are averaged over about 0.1 eV, so beside a steep edge they take in its tail.", "The rest of the states lies in shells that aren't named, such as most elements' outer s, or in no orbital, as between the atoms. Most metals' empty p shells aren't projected on, so their neighbours' counts and shares take in part of that weight.", "These states are calculated without spin–orbit coupling, which would split Ta 5d.", "The remaining notes are on the crystal's structure and ground state.", "r²SCAN puts the magnetic metals Cr, Fe and Co too low in energy beside many of their compounds, so one that has been made can seem unstable, most of all where that element is among its competing phases."], "values": {"filled_shells": {"Zr 4d": {"electrons_per_atom": 3.2, "centre_eV": -2.15, "lower_mark_eV": -4.4, "upper_mark_eV": -0.4}, "Ta 5d": {"electrons_per_atom": 4.0, "centre_eV": -2.1, "lower_mark_eV": -4.2, "upper_mark_eV": -0.4}, "Co 3d": {"electrons_per_atom": 7.9, "centre_eV": -2.09, "lower_mark_eV": -3.5, "upper_mark_eV": -0.7}}, "states_at_the_fermi_level_per_eV_per_atom": 0.87, "mean_states_per_eV_per_atom_in_ranges_from_the_fermi_level": {"−1.5 to 0 eV": 1.28, "−0.3 to 0 eV": 0.84, "0 to 0.3 eV": 0.8, "0 to 1.5 eV": 0.88}, "shares_at_the_fermi_level_percent": {"Ta 5d": 47, "Co 3d": 25, "Zr 4d": 15, "the rest": 13}, "states_at_the_fermi_level_per_eV_per_atom_of_its_element": {"Zr 4d": 0.77, "Ta 5d": 0.82, "Co 3d": 0.65}}, "structure": {"cell": {"a": 5.081, "b": 8.789, "c": 8.538}, "sites": [["Zr", "4a", 0, 0, 0], ["Ta", "4a", 0, 0, 0.3278], ["Ta", "8c", 0, 0.1616, 0.6597], ["Co", "8b", 0.25, 0.25, 0.4079]], "relaxed_in": "r²SCAN", "starting_structure": "a calculated one from the Open Quantum Materials Database"}, "ground_state": {"method": "r²SCAN", "program": "our DFT code", "energy_above_hull_meV_per_atom": 64, "magnetic_order": "none"}, "notes_on_the_results": {"notes": ["Within 1.5 eV of the Fermi level the density of states, per eV and atom and averaged over about 0.1 eV, is highest (1.60) at the lower end of that range. Within 1.5 eV of the Fermi level it is lowest (0.74) at +1.05 eV."]}, "run_times": {"this_property": ["Our DFT code, r²SCAN single point with density of states (6 atoms, 9×9×9 k-mesh, 17×17×17 k-mesh for the density of states): 27 s on 16 vCPUs (AMD EPYC)."]}}